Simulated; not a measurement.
{"formula": "Na4LaAc3Te8", "space_group": "R-3m", "property": "electric field gradients and quadrupole couplings", "method": {"name": "r²SCAN+rVV10", "program": "dft", "known_error": "In our tests on 74 crystals, 83 quadrupole couplings of various elements lay typically 10% from the measured ones, and within 25% four times in five, though small ones can be far off."}, "notes": ["The gradients are for atoms at rest. Vzz is the tensor's principal value of largest size. A coupling is the size of eQVzz/h, for the isotope's tabulated quadrupole moment Q (Stone, IAEA, INDC(NDS)-0833, 2021). A site's number counts its element's sites in the structure's order.", "Spin–orbit coupling is left out, which can move the gradients at and beside Te. In our tests it moved some heavy elements' by next to nothing, and Bi's in Bi₂Se₃ by over half.", "We haven't compared a gradient at Ac with measurement, so the known error doesn't cover it.", "The remaining notes are on the crystal's structure and ground state.", "The gap in r²SCAN+rVV10 is typically 20 to 30% too narrow, by our tests.", "With spin–orbit coupling a gap in r²SCAN+rVV10 is usually too narrow, so it needn't be nearer the real one than the gap without."], "values": {"sites": {"Na1": {"Vzz_1e21_V_per_m2": 0.061, "asymmetry": 0.0, "Vzz_axis": "along c", "isotope": "23Na", "quadrupole_coupling_size_MHz": 0.154, "highest_NQR_line_MHz": 0.077}, "Na2": {"Vzz_1e21_V_per_m2": 0.046, "asymmetry": 0.66, "Vzz_axis": "at 48° to its shortest bond (to Te)", "isotope": "23Na", "quadrupole_coupling_size_MHz": 0.116, "highest_NQR_line_MHz": 0.062}, "La": {"Vzz_1e21_V_per_m2": 1.15, "asymmetry": 0.0, "isotope": "139La", "quadrupole_coupling_size_MHz": 5.72, "highest_NQR_line_MHz": 1.22}, "Ac": {"Vzz_1e21_V_per_m2": 3.93, "asymmetry": 0.26}, "Te1": {"Vzz_1e21_V_per_m2": -0.011, "asymmetry": 0.0}, "Te2": {"Vzz_1e21_V_per_m2": 2.09, "asymmetry": 0.16}}}, "structure": {"cell": {"a": 9.432, "c": 22.287}, "sites": [["Na", "3a", 0, 0, 0], ["Na", "9e", 0.5, 0, 0], ["La", "3b", 0, 0, 0.5], ["Ac", "9d", 0.5, 0, 0.5], ["Te", "6c", 0, 0, 0.2516], ["Te", "18h", 0.1634, 0.8366, 0.5834]], "relaxed_in": "r²SCAN+rVV10", "starting_structure": "a calculated one from the Alexandria database"}, "ground_state": {"method": "r²SCAN+rVV10", "program": "dft", "energy_above_hull_meV_per_atom": 2, "magnetic_order": "none"}, "run_times": {"this_property": ["r²SCAN+rVV10 single point with electric field gradients (16 atoms, 4×4×4 k-mesh): 81 s on 4 vCPUs (Intel Xeon)."]}}